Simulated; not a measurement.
{"formula": "NaAl(PO4)F", "space_group": "C2/c", "property": "relaxed structure and formation energy", "method": {"name": "r²SCAN", "program": "dft", "known_error": "On oxides and halides in our tests, it missed measured formation enthalpies by 0.07 eV per atom and volumes by 1% on average. Its competing phases and elements may have used one too. Put on one zero, their energies agreed within 0.13 meV per atom in nine of ten, but about one magnetic run in fifty ended in another state."}, "notes": ["A learned potential took the relaxation's first steps, and DFT finished it. No distortion of lower symmetry was looked for, except any that an order of spins or orbitals brings, so the crystal may be unstable against one.", "The hull is built from a list of measured and predicted phases of these elements, in the same method. Most of those were relaxed by a learned potential and then loosely by DFT, which in a few left the potential's cell as it was.", "A label such as O1 counts that element's sites, in the structure's order.", "Our list of phases has no other structure of this formula, so none was compared.", "The gap in r²SCAN is typically 20 to 30% too narrow, by our tests."], "structure": {"cell": {"a": 6.414, "b": 8.228, "c": 6.879, "beta": 115.46}, "sites": [["Na", "4e", 0, 0.332, 0.25], ["Al", "4a", 0, 0, 0], ["P", "4e", 0, 0.6828, 0.25], ["O", "8f", 0.0947, 0.2095, 0.6217], ["O", "8f", 0.1916, 0.43, 0.9027], ["F", "4e", 0, 0.07, 0.25]], "relaxed_in": "r²SCAN", "before_relaxation": {"source": "a measured one from the Crystallography Open Database", "space_group": "C2/c", "cell": {"a": 6.414, "b": 8.207, "c": 6.885, "beta": 115.47}, "sites": [["Na", "4e", 0, 0.3315, 0.25], ["Al", "4a", 0, 0, 0], ["P", "4e", 0, 0.6822, 0.25], ["O", "8f", 0.0939, 0.2095, 0.6218], ["O", "8f", 0.1915, 0.431, 0.9032], ["F", "4e", 0, 0.0708, 0.25]]}}, "values": {"formation_energy_eV_per_atom": -2.944, "energy_above_hull_meV_per_atom": 0, "cohesive_energy_eV_per_atom": 5.48, "band_gap_eV": 6.6, "gap_is_direct": true, "least_direct_gap_eV": 6.6, "density_g_per_cm3": 3.32, "volume_Å3_per_atom": 10.24, "magnetic_order": "none", "dimensions_of_bonding": 3, "is_polar": false, "nearest_neighbours_Å": {"P–O": 1.54, "Al–F": 1.81, "Na–F": 2.16}, "neighbours": {"Na": "1 F at 2.16 Å and 6 O (2 at 2.31, 2 at 2.38 and 2 at 2.57 Å)", "Al": "2 F at 1.81 Å and 4 O (2 at 1.89 and 2 at 1.90 Å) [AlF₂O₄ octahedron]", "P": "4 O (2 at 1.54 and 2 at 1.55 Å)", "O1": "1 P at 1.55 Å, 1 Al at 1.90 Å (P–O–Al 130°) and 2 Na at 2.38 and 2.57 Å", "O2": "1 P at 1.54 Å, 1 Al at 1.89 Å (P–O–Al 147°) and 1 Na at 2.31 Å", "F": "2 Al at 1.81 Å (143° apart) and 1 Na at 2.16 Å"}, "shortest_distances_of_other_pairs_Å": {"Na–Al": 3.23, "Al–Al": 3.44, "Na–Na": 3.8}, "lowest_mixture_of_other_formulas": [{"formula": "Na3Al2(PO4)2F3", "space_group": "Cmc2_1", "share_of_atoms": 0.75, "formation_energy_eV_per_atom": -2.943, "structure_is_from": "the Materials Project"}, {"formula": "AlPO4", "space_group": "P3_221", "share_of_atoms": 0.25, "formation_energy_eV_per_atom": -2.86, "structure_is_from": "the Materials Project"}], "energy_above_that_mixture_meV_per_atom": -22}, "measured": ["Measured at an unlisted temperature: a = 6.414 Å, b = 8.207 Å, c = 6.885 Å and β = 115.47° (American Mineralogist 70, 849, 1985; COD 9000976). The relaxed volume is 0.2% larger. In the measured cell, the relaxed fractional coordinates put every atom within 0.01 Å of its measured place.", "Measured: density 3.29 g/cm³ (lacroixite, monoclinic).", "Measured: volume 10.22 Å³/atom (diffraction)."], "notes_on_the_results": {"notes": ["Through its 6 O and 1 F, Na shares edges with 2 Na, 4 Al and 1 P, and corners with 4 P. Through its 4 O and 2 F, Al shares edges with 4 Na, and corners with 2 Al (Al–F–Al 143°) and 4 P. Through its 4 O, P shares an edge with 1 Na, and corners with 4 Na and 4 Al.", "The formation energy is relative to bcc Na, fcc Al, black P (measured enthalpies usually start from red P or else from white P, which lies higher), O₂ molecules and F₂ molecules.", "The relaxed crystal is itself among the listed phases, one from the Materials Project, and the Materials Project or the COD lists a sample in its space group.", "No moments survive from a start with parallel spins.", "The band gap is direct, at Γ."]}, "run_times": {"relaxation_and_ground_state": ["r²SCAN single point (16 atoms, 63 k-points, spin-polarised): 12 s on 4 vCPUs (AMD EPYC).", "r²SCAN single point (16 atoms, 294 k-points): 9 s on 16 vCPUs (AMD EPYC).", "r²SCAN relaxation (16 atoms, 63 k-points, 5 steps): 8 s on 16 vCPUs (AMD EPYC).", "r²SCAN single point with band energies (16 atoms, 63 k-points, bands at 114 k-points): 6 s on 16 vCPUs (AMD EPYC).", "r²SCAN single point with band energies (16 atoms, 63 k-points, bands at 5 k-points): 8 s on 4 vCPUs (AMD EPYC).", "Together these used 7.5 vCPU-minutes."]}}